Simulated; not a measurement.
{"formula": "Gd3CdAlS7", "space_group": "P6_3", "property": "altermagnetism and spin splitting", "method": {"name": "r²SCAN", "program": "dft", "known_error": "Its classing of a given order agreed with a second analysis for all 137 antiferromagnets in our tests, and r²SCAN overstated the largest splitting by 40% in the one metal that we set against photoemission (Yang et al., arXiv:2405.12575)."}, "notes": ["These values belong to the calculated collinear order, which may well not be the real one, and another order would have others.", "The remaining notes are on the crystal's structure and ground state.", "The gap in r²SCAN is typically 20 to 30% too narrow, by our tests.", "r²SCAN can choose the wrong magnetic order, or give one to a crystal that really has none."], "caution": "Some of these results are doubtful; see the notes after them.", "values": {"is_altermagnet": true, "largest_spin_moment_within_a_sphere_μB": 6.98, "wave_type": "d", "mean_splitting_in_the_top_1_eV_of_filled_states_eV": 0.009, "mean_splitting_in_the_bottom_1_eV_of_empty_states_eV": 0.006, "largest_splitting_in_those_filled_states_eV": 0.045, "is_clearly_below_other_sorts_of_order": false, "best_other_order_less_best_altermagnet_meV_per_magnetic_atom": 0.0}, "structure": {"cell": {"a": 9.806, "c": 6.263}, "sites": [["Gd", "6c", 0.1525, 0.3818, 0], ["Cd", "2a", 0, 0, 0.316], ["Al", "2b", "1/3", "2/3", 0.4234], ["S", "2b", "1/3", "2/3", 0.7835], ["S", "6c", 0.0957, 0.5734, 0.2683], ["S", "6c", 0.1104, 0.2556, 0.5837]], "relaxed_in": "r²SCAN", "starting_structure": "a calculated one from the Materials Project"}, "ground_state": {"method": "r²SCAN", "program": "dft", "energy_above_hull_meV_per_atom": 46, "magnetic_order": "antiferromagnetic", "kind_of_order_is_decided_in_this_method": false}, "notes_on_the_results": {"notes": ["In the calculated order, spins are opposed in 2/3 of the Gd–Gd pairs at 4.24 Å and in 1/3 at 4.52 Å. The real crystal's pattern can be another.", "It is an altermagnet, of d-wave type. No translation or inversion takes one spin's atoms to the other's, but a twofold screw rotation does. So the two spins' bands are split, with a sign that changes across two surfaces through Γ. Of the orders that were searched, the best that isn't an altermagnet lies within 0.5 meV per Gd of it, which is too close to rank. An order that alternates from cell to cell is no altermagnet. For each of the 7 distinct ways to double the cell, the one that is most like this order was also run, with no atom moved from this order's own relaxed structure. The lowest of those, which alternates across the (100) planes, lies within 0.5 meV per Gd of it, which is too close to rank. The energy that is given for the best other order counts the lowest of the doubled cells too.", "The splittings leave out spin–orbit coupling, and are between each band and the same band of the other spin at its k-point. A mean splitting is over a mesh of 251 k-points that is skewed to keep off the planes where symmetry allows no splitting. The largest splitting found in the top 1 eV of the filled states is 0.045 eV, between −0.42 and −0.38 eV from the valence top, at a point near k = (0.2, 0.07, 0.33). Bands are paired in order of energy, which understates a splitting where they cross. Here k is in the reciprocal axes of the conventional cell.", "The remaining notes are on the crystal's structure and ground state.", "The magnetic order is undecided, since the lowest states are too close to rank with confidence."]}, "run_times": {"this_property": ["r²SCAN single point with band energies (24 atoms, 96 k-points, bands at 125 k-points, spin-polarised): 2.6 min on 16 vCPUs (AMD EPYC).", "r²SCAN single point, 8 runs (spin-polarised): from 49 s (24 atoms, 72 k-points) to 1.9 min (48 atoms, 36 k-points) on 16 vCPUs (AMD EPYC), summing to 12 min.", "Together these used 3.8 vCPU-hours."]}}